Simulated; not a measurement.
{"formula": "Au6Zn2Ga", "space_group": "C2/m", "property": "optical response and colour of a metal", "method": {"name": "r²SCAN", "program": "dft", "known_error": "In our tests on 21 metals, its reflectance near 633 nm missed the measured one by 4 percentage points in the median, but by 19 to 28 in copper, TiN and AuAl₂, and in an earlier test by 38 in VN."}, "notes": ["The spectrum is that of independent particles, without local fields or spin–orbit coupling. The free electrons' damping isn't calculated, but taken as 0.1 eV. The transitions between bands are smeared by 0.1 eV, and their lifetimes, which would smooth peaks and dips, are left out.", "A reflectance is a flat surface's at normal incidence, and the colour is that of its mirror reflection in daylight. They and ε are means over polarisations. The film is free-standing and has that mean ε, and the sunlight is AM1.5G. The sphere is far smaller than the wavelength, and a value for a range is a mean over photon energy.", "r²SCAN puts the filled d bands of Au too high, so any transitions from them begin too low, in a true metal by some tenths of an eV.", "The lowest plasmon is taken as the first energy at which ε₁ rises through zero with an ε₂ under 2, or under 5 if that zero is sharp."], "caution": "The crystal's structure or ground state is in some doubt; see the notes after the results.", "values": {"unscreened_plasma_energy_of_free_electrons_eV": 7.36, "least_unscreened_plasma_energy_over_polarisations_eV": 7.08, "polarisation_of_plasmon_and_onset": "none, as they are those of the mean ε", "lowest_plasmon_eV": null, "interband_onset_eV": null, "reflectance_percent": {"450 nm": 67, "550 nm": 75, "633 nm": 78, "650 nm": 79}, "permittivity_at_633_nm": {"ε1": -18, "ε2": 12}, "interband_ε2": {"0.5 eV": 121, "0.75 eV": 66, "1 eV": 39, "1.25 eV": 23, "1.5 eV": 15, "2 eV": 11, "3 eV": 6.6, "5 eV": 4.5}, "plasmonic_quality_−ε1/ε2_at_633_nm": 1.5, "colour_CIELAB": {"L*": 89, "a*": 0, "b*": 7, "C*": 7}, "sunlight_absorbed_by_an_opaque_piece_percent": 20, "daylight_through_a_10_nm_film_percent": 30, "width_of_hyperbolic_range_eV": 0.0, "absorption_of_a_small_sphere_in_water_um2_per_um3": {"400 to 700 nm": 20, "700 to 1350 nm": 1.9}, "mean_interband_ε2_from_800_to_2500_nm": 47}, "structure": {"cell": {"a": 9.109, "b": 4.06, "c": 8.364, "beta": 103.41}, "sites": [["Au", "4i", 0.0174, 0, 0.3157], ["Au", "4i", 0.3396, 0, 0.4363], ["Au", "4i", 0.3495, 0, 0.0851], ["Zn", "4i", 0.3013, 0, 0.7529], ["Ga", "2a", 0, 0, 0]], "relaxed_in": "r²SCAN", "starting_structure": "a calculated one from the Alexandria database"}, "ground_state": {"method": "r²SCAN", "program": "dft", "energy_above_hull_meV_per_atom": 46, "magnetic_order": "none"}, "notes_on_the_results": {"notes": ["The free electrons' plasma energy is 7.36 eV (7.6 at 10° from a, 7.4 along b and 7.1 nearly perpendicular to the ab plane). The mean ε₁ first rises through zero at 5.95 eV, but with an ε₂ of 4.5 that is too damped to count as a plasmon. With such a loss a zero counts only if its width is under a fifth of its energy, and this one's width is more than that energy. The mean ε has no plasmon up to 22 eV.", "The mean ε₂ of the transitions between bands is already over 1 at 0.3 eV, the lowest energy that is looked at, so no onset is given.", "At 633 nm, depending on the polarisation, the reflectance runs from 73 to 83%, a contrast of 10 points.", "The absorption of a small sphere of it in water has no strong, clear peak between 0.5 and 5 eV, but rises to 92 μm² per μm³ by 5 eV. The sphere's plasmon needs ε₁ near −3.5 and a small ε₂.", "From 5.67 eV to 6.66 eV, ε₁ is negative for one polarisation and positive for another. But to count as hyperbolic it has to be larger in size than ε₂ in both, and no such range is 0.05 eV wide. Within that stretch it comes nearest at 5.96 eV, where ε is −0.21 + 4.5i at 34° from c and 0.17 + 4.4i at 20° from a.", "The remaining notes are on the crystal's structure and ground state.", "Another structure of this formula, one from Alexandria in space group C2/c, lies 13 meV per atom below the crystal."]}, "run_times": {"this_property": ["r²SCAN single point with independent-particle optics (9 atoms, 450 k-points, 225-point k-mesh for the optics, 124 bands, k·p interpolation between the k-points): 95 s on 4 vCPUs (AMD EPYC)."]}}